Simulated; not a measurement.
{"what": "The passage of one K atom through monolayer 1T-HfS₂ with one S vacancy in the upper face.", "series": ["Metals through monolayer 1T-HfS₂ with one S vacancy in the upper face (the metal changes)", "K through openings in monolayer 1T-HfS₂ (the opening changes)", "K through sheets with one chalcogen vacancy in the upper face (the sheet changes)"], "method": "Plane-wave PAW DFT in our DFT code, with a smooth cutoff about 330 eV, Gaussian smearing of 0.01 eV, a dipole correction and a search for lower electronic states at each minimum and top. Structures, and every value that names no other method, are from r²SCAN+rVV10 on Γ alone, at its own lattice constant. The values of HSE06+rVV10, rev-vdW-DF2, RPBE are single points at those structures, and not their own minima or saddles. HSE06's rVV10 has our DFT code's own fitted damping. RPBE has no dispersion. Each value under energies includes the change that r²SCAN+rVV10 gave on a Γ-centred 3×3 k-mesh. The periodic cell is neutral, with one guest, and the sheet free-standing, with no substrate, metal film or field. Energies are static, with no zero-point or thermal terms, and with collinear spin and no spin–orbit coupling.", "search": "The learned potential PET-MAD-S 1.6 proposed the structures: it dropped the atom on up to ten spots of each face (or of one, where they're alike) and put it at 16 random places in the sheet, all within 2.7 Å of the defect's middle, and relaxed 15 ways through, of which 2 had their minima relaxed in DFT. The minima and tops given here were then relaxed in r²SCAN+rVV10, with every atom free and the cell fixed, the tops by a climbing elastic band. The atom was also dropped into the widest channel in r²SCAN+rVV10 itself. The path is the lowest over all those hops, which may be joined through copies by symmetry. Hops that looked far lower than the highest weren't climbed. No path was tried on which the atom stays behind in place of one of the sheet's, so a lower route may exist. The landings and the path were chosen on the coarser k-mesh. In choosing the deepest minimum, two more within 0.15 eV of the lowest were also compared on the finer one.", "lab_check": "The barriers are unchecked, as we found no measured one for a metal's passage through a known opening. Against related measurements, mostly on supported sheets or bulk crystals, r²SCAN+rVV10 missed two of our marks. Taking a top under the free atom's energy plus 0.3 eV as passable, it gave 4 of 5 reported outcomes (3 of them inferred with DFT's help), but not the only one that was blocked, Au at bilayer silica. For K on graphene it gave a binding 46% (0.46 eV) stronger, and a height just over 7% lower, than those on graphite, against marks of 25% and 7%. It met our marks on 6 bond lengths in graphene's holes (1.2% off on average; 4 are EXAFS fits of N-doped carbon powders) and on adatoms' sites and magnetism (5 of 6 right, but not Co's site).", "known_errors": "The search can miss a lower path or minimum. A second one, with other random starts and twice the effort, moved 5 of 58 random cases' barriers by over 0.1 eV: one down by 0.4 eV (53%), and four up by 8 to 14%. Another learned potential led DFT to a barrier over 0.1 eV lower in 2 of 27 (by 4 to 5%), and to such a deeper minimum in 1 of 28 (by 7% of its binding). Cells about twice as large moved 10 barriers by 0.05 eV on average (1.5% of their mean, but 45% of the smallest), and their binding energies by up to 7%, though the cases that depend most on the k-mesh weren't among them. In 4 cases VASP, on the same structures, differed by up to 0.02 eV in the barrier (at most 8%) and up to 0.13 eV in the binding energy (29% of that one).", "definitions": "A minimum counts if the guest has pulled none of the sheet's atoms from its place and lies within 3.5 Å of the defect's axis, or else only where no other was found. A landing is the lowest such one that an atom dropped from that side relaxed into, which can lie within the sheet, or at which the proposed paths stopped at over 1.9 Å from the middle on that side, if the way from there has the same top. A barrier is the path's top over that landing, so it leaves out the energy to get away again afterwards. The binding energy is the free atom's and the empty sheet's, less that of the deepest minimum that counts, which needn't lie on the path. A height is over the sheet's middle plane, as that lies about the atom. The solid metal is bcc K.", "empty_sheet": {"cell": "Hf16S31", "unstrained_lattice_constant_A": 3.633, "faces_are_alike": false, "widest_straight_channel_radius_to_the_nuclei_A": 2.03, "cell_moment_muB": {"r²SCAN+rVV10": 0.0, "HSE06+rVV10": 0.0, "rev-vdW-DF2": 0.0, "RPBE": 0.0}, "highest_filled_and_lowest_empty_level_from_the_upper_vacuum_eV": {"r²SCAN+rVV10": [-5.13, -4.97], "HSE06+rVV10": [-5.17, -4.81]}, "about": "This is the lowest form that was found from starts near the plain cut. One whose atoms have hopped to other sites could be lower.", "largest_move_as_the_opening_relaxed_A": 0.41}, "free_atom_moment_muB": {"r²SCAN+rVV10": 1.0, "HSE06+rVV10": 1.0, "rev-vdW-DF2": 1.0, "RPBE": 1.0}, "energies": {"barrier_from_above_eV": {"r²SCAN+rVV10": 4.65, "HSE06+rVV10": 4.55, "rev-vdW-DF2": 4.22, "RPBE": 4.51}, "barrier_from_below_eV": {"r²SCAN+rVV10": 4.6, "HSE06+rVV10": 4.42, "rev-vdW-DF2": 4.29, "RPBE": 4.52}, "binding_energy_eV": {"r²SCAN+rVV10": 2.58, "HSE06+rVV10": 2.5, "rev-vdW-DF2": 2.32, "RPBE": 2.06}, "top_over_the_free_atom_eV": {"r²SCAN+rVV10": 2.07, "HSE06+rVV10": 2.04, "rev-vdW-DF2": 1.9, "RPBE": 2.44}, "deepest_minimum_over_the_solid_metal_eV": {"r²SCAN+rVV10": -1.66}, "top_over_the_solid_metal_eV": {"r²SCAN+rVV10": 2.99}, "deepest_minimum_over_an_adatom_on_the_perfect_sheet_eV": {"r²SCAN+rVV10": 0.22, "HSE06+rVV10": 0.16, "rev-vdW-DF2": 0.33, "RPBE": 0.27}, "top_over_an_adatom_on_the_perfect_sheet_eV": {"r²SCAN+rVV10": 4.87, "HSE06+rVV10": 4.7, "rev-vdW-DF2": 4.55, "RPBE": 4.78}}, "agreement": {"barrier_from_above": "The 4 functionals span 0.43 eV (9% of r²SCAN+rVV10's value), and agree on the sign.", "binding_energy": "The 4 functionals span 0.52 eV (20% of r²SCAN+rVV10's value), and agree on the sign.", "top_over_the_free_atom": "The 4 functionals span 0.54 eV (26% of r²SCAN+rVV10's value), and agree on the sign."}, "rates": {"about": "log₁₀ of the passages a second of an atom at the upper landing, by Arrhenius's law with an assumed, and not calculated, attempt frequency of 10¹³ per second. It leaves out getting away on the far side, and the atom's leaving by easier ways.", "at_100_C": {"r²SCAN+rVV10": -49.8, "HSE06+rVV10": -48.5, "rev-vdW-DF2": -44.0, "RPBE": -47.9, "spread_in_decades": 5.8}, "at_400_C": {"r²SCAN+rVV10": -21.8, "HSE06+rVV10": -21.1, "rev-vdW-DF2": -18.6, "RPBE": -20.8, "spread_in_decades": 3.2}}, "landing_from_above": {"height_A": 3.25, "nearest_neighbours_A": {"S": [3.25, 3.26], "Hf": [3.96, 3.96]}, "guest_hirshfeld_moment_muB": 0.07, "guest_bader_charge_e": 0.88, "largest_move_of_a_sheet_atom_A": 0.18, "cell_moment_muB": {"r²SCAN+rVV10": 1.0, "HSE06+rVV10": 1.0, "rev-vdW-DF2": 1.0, "RPBE": 1.0}, "highest_filled_and_lowest_empty_level_from_the_upper_vacuum_eV": {"r²SCAN+rVV10": [-4.14, -4.06], "HSE06+rVV10": [-4.19, -3.92]}}, "landing_from_below": {"height_A": -3.66, "nearest_neighbours_A": {"S": [3.09, 3.09, 3.1]}, "guest_hirshfeld_moment_muB": 0.0, "guest_bader_charge_e": 0.9, "largest_move_of_a_sheet_atom_A": 0.08, "cell_moment_muB": {"r²SCAN+rVV10": 1.0, "HSE06+rVV10": 1.0, "rev-vdW-DF2": 1.0, "RPBE": 1.0}, "highest_filled_and_lowest_empty_level_from_the_upper_vacuum_eV": {"r²SCAN+rVV10": [-5.09, -5.01], "HSE06+rVV10": [-5.12, -4.87]}}, "top_of_the_path": {"height_A": -0.9, "nearest_neighbours_A": {"S": [2.76, 2.79, 2.8], "Hf": [3.56, 3.65, 3.77, 3.79, 3.91]}, "guest_hirshfeld_moment_muB": 0.0, "guest_bader_charge_e": 0.78, "sheet_bonds_opened": ["Hf–S from 2.51 to 5.52 Å", "Hf–S from 2.51 to 5.37 Å", "Hf–S from 2.54 to 3.73 Å"], "sheet_bonds_made": ["Hf–S from 4.25 to 2.40 Å"], "largest_move_of_a_sheet_atom_A": 2.53, "cell_moment_muB": {"r²SCAN+rVV10": 1.0, "HSE06+rVV10": 1.0, "rev-vdW-DF2": 1.0, "RPBE": 1.0}, "about_the_moments": "On the finer k-mesh r²SCAN+rVV10 gives the cell 0.56 μB, so these moments, and the splitting of any levels, come partly from the coarser one.", "highest_filled_and_lowest_empty_level_from_the_upper_vacuum_eV": {"r²SCAN+rVV10": [-4.86, -4.65], "HSE06+rVV10": [-4.91, -4.52]}, "energy_of_bending_the_sheet_alone_eV": 4.39}, "lower_minimum_away_from_the_opening": {"under_the_deepest_that_counts_eV": 0.16, "height_A": 3.8, "from_the_axis_A": 4.21, "nearest_neighbours_A": {"S": [3.03, 3.1, 3.1]}}, "path": {"about": "From above to below, in r²SCAN+rVV10, without the finer mesh. Energies count from the landing from above, and the images' include the smearing's entropy.", "steps": [{"minimum_eV": 0.0, "height_A": 3.25, "nearest_neighbours_A": {"S": [3.25, 3.26], "Hf": [3.96, 3.96]}}, {"hop": "climbed", "top_eV": 4.42, "images_height_A": [3.25, 3.31, 3.05, 1.07, -0.9, -3.08, -3.85, -3.79, -3.66], "images_eV": [0.0, 0.5, 3.15, 3.56, 4.42, 2.88, 2.23, 0.02, -0.06], "images_cell_moment_muB": [1.0, 1.0, 1.0, 1.0, 1.0, 1.0, 1.0, 1.0, 1.0]}, {"minimum_eV": -0.06, "height_A": -3.66, "nearest_neighbours_A": {"S": [3.09, 3.09, 3.1]}}], "crosses_this_far_from_the_axis_A": 1.8, "higher_paths_tops_eV": [5.05]}, "structures": {"about": "Cartesian positions in Å, from r²SCAN+rVV10, of the guest and of 24 of the sheet's atoms about its way.", "cell": [[14.533, 0.0, 0.0], [-7.267, 12.586, 0.0], [0.0, 0.0, 17.0]], "empty": ["Hf -2.09 1.21 -0.27", "S -1.76 -1.01 -1.39", "Hf -3.67 4.26 0.06", "S -1.82 3.06 1.38", "S -3.79 2.19 -1.58", "Hf 0.00 -2.41 -0.27", "S 1.74 -3.10 1.38", "S 0.00 -4.37 -1.58", "Hf 2.09 1.21 -0.27", "S 3.56 0.04 1.38", "S 1.76 -1.01 -1.39", "Hf 0.00 4.20 0.01", "S 1.82 3.06 1.38", "S 0.00 2.03 -1.39", "S -1.83 5.25 -1.41", "Hf 3.64 -2.10 0.01", "S 3.79 2.19 -1.58", "Hf -5.52 1.04 0.06", "S -3.56 0.04 1.38", "S -5.46 -1.04 -1.41", "S -5.44 3.14 1.50", "Hf -3.64 -2.10 0.01", "S -1.74 -3.10 1.38", "S -3.63 -4.21 -1.41"], "landing_from_above": ["K -0.76 -0.43 3.06", "Hf -1.97 1.15 -0.36", "S -1.82 -1.05 -1.56", "Hf -3.66 4.23 0.08", "S -1.77 2.99 1.37", "S -3.77 2.19 -1.54", "Hf 0.01 -2.28 -0.36", "S 1.71 -3.03 1.37", "S 0.01 -4.36 -1.54", "Hf 1.97 1.14 -0.27", "S 3.50 0.02 1.39", "S 1.83 -1.04 -1.53", "Hf 0.00 4.21 -0.01", "S 1.77 3.02 1.38", "S 0.02 2.11 -1.53", "S -1.84 5.25 -1.40", "Hf 3.64 -2.11 -0.01", "S 3.76 2.17 -1.50", "Hf -5.49 1.06 0.07", "S -3.49 0.02 1.35", "S -5.48 -1.02 -1.41", "S -5.42 3.12 1.55", "Hf -3.67 -2.12 -0.06", "S -1.73 -3.03 1.35", "S -3.62 -4.23 -1.41"], "landing_from_below": ["K 0.00 0.01 -3.72", "Hf -2.11 1.21 -0.19", "S -1.76 -1.01 -1.38", "Hf -3.67 4.27 0.06", "S -1.81 3.08 1.39", "S -3.76 2.18 -1.56", "Hf 0.00 -2.43 -0.21", "S 1.76 -3.11 1.39", "S 0.00 -4.35 -1.58", "Hf 2.11 1.21 -0.20", "S 3.57 0.02 1.41", "S 1.76 -1.01 -1.38", "Hf 0.00 4.25 0.02", "S 1.81 3.08 1.39", "S 0.00 2.02 -1.38", "S -1.83 5.24 -1.42", "Hf 3.67 -2.12 0.02", "S 3.76 2.18 -1.57", "Hf -5.54 1.05 0.05", "S -3.57 0.02 1.41", "S -5.45 -1.04 -1.43", "S -5.44 3.14 1.49", "Hf -3.68 -2.12 0.02", "S -1.76 -3.11 1.39", "S -3.63 -4.20 -1.44"], "top_of_the_path": ["K -1.56 0.81 -1.07", "Hf -3.61 1.97 1.60", "S -1.89 -1.77 -2.07", "Hf -3.54 4.54 0.24", "S -1.63 3.29 1.57", "S -3.90 2.33 -0.84", "Hf -0.07 -2.50 -0.63", "S 1.65 -3.00 1.22", "S 0.07 -4.61 -1.65", "Hf 2.13 1.31 -0.47", "S 3.54 0.06 1.28", "S 1.68 -0.93 -1.53", "Hf 0.11 4.21 -0.09", "S 1.85 2.99 1.34", "S 0.50 2.48 -1.81", "S -1.78 5.28 -1.40", "Hf 3.59 -2.04 -0.11", "S 3.98 2.26 -1.58", "Hf -5.58 0.62 -0.31", "S -3.70 -0.38 1.25", "S -5.51 -1.28 -1.77", "S -5.38 3.54 1.99", "Hf -3.60 -2.31 -0.39", "S -1.70 -3.06 1.15", "S -3.64 -4.52 -1.51"]}, "run_times": ["relaxation with r²SCAN+rVV10 in our DFT code (3 atoms): 8 s on 8 vCPUs (AMD EPYC).", "starting structures, relaxed by the learned potential PET-MAD-S 1.6 (47 atoms): 39 s on 4 vCPUs (AMD EPYC).", "r²SCAN+rVV10 relaxations in our DFT code, with searches for lower electronic states, 23 runs (47 to 48 atoms): 51 to 490 s each on 16 vCPUs (AMD EPYC, Intel Xeon, Intel Xeon 6975P-C).", "a search for resting places and paths, by the learned potential PET-MAD-S 1.6 (48 atoms): 436 s on 8 vCPUs (AMD EPYC).", "r²SCAN+rVV10 climbing elastic band in our DFT code, with a search for lower electronic states at its top, 2 runs (48 atoms): 789 to 871 s each on 16 vCPUs (AMD EPYC, Intel Xeon).", "single points in our DFT code, with searches for lower electronic states, by r²SCAN+rVV10, rev-vdW-DF2, RPBE, 7 runs (1 to 48 atoms): 65 to 1,712 s each on 16 vCPUs (AMD EPYC, AMD EPYC 9755, Intel Xeon).", "HSE06+rVV10 single point in our DFT code, started from r²SCAN+rVV10's, with searches for lower electronic states, 3 runs (48 atoms): 32 to 41 s each on one H100.", "single points in our DFT code, with searches for lower electronic states, by r²SCAN+rVV10 (47 atoms): 218 s on 16 vCPUs (AMD EPYC).", "HSE06+rVV10 single point in our DFT code, started from r²SCAN+rVV10's, with searches for lower electronic states, 2 runs (1 to 47 atoms): 12 to 26 s each on one H200.", "r²SCAN+rVV10 relaxation of the solid metal in our DFT code (1 atoms): 13 s on 8 vCPUs (AMD EPYC)."]}